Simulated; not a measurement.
{"formula": "NbVO4", "space_group": "P2_1/c", "property": "orbital make-up of the electronic states", "method": {"name": "r²SCAN+U (U = 1 eV on V), with Löwdin's projections of the states", "program": "our DFT code", "known_error": "In our tests on eleven compounds of Cr to Ni, VASP's U, which acts on other orbitals than our DFT code's, gave the d states 1 to 9 points more of the valence edge, in one made the lowest empty state another band's, and moved the d states' centre up by up to 0.4 eV and the anion's p down by up to 0.6 in the five where those were compared, while another choice of orbitals often changes a share by 10 to 60% of itself."}, "notes": ["Our DFT code projects the states on free atoms' orbitals, made orthogonal by Löwdin's method, and our own script averages over energy, so counts and shares are approximate.", "A shell's centre is the mean energy of the middle 80% of its filled states, over all its element's atoms, and its marks are the means around their 10% and 90% points. Its count includes its share of the bonds, so a formally empty shell has one too.", "What a shell has below the lowest energy that is counted, as in the 2s bands of N, O and F, is left out, so its count can be short.", "Energies are from the valence-band top, and states are counted down to −12 eV. A shell may have gaps between its marks, so its centre is a mean and needn't be a level. Weight in a distant band can pull a mark far out, and the centre too.", "The U lowers the filled states of the shell that it acts on and raises the empty ones, so these figures depend on its size.", "The shares of the highest filled and the lowest empty state are means over any states that are degenerate with them. Those within 0.3 eV can differ, since a flatter band nearby can outweigh that state.", "The rest of the states lies in shells that aren't named, such as most elements' outer s, or in no orbital, as between the atoms. Most metals' empty p shells aren't projected on, so their neighbours' counts and shares take in part of that weight.", "The remaining notes are on the crystal's structure and ground state.", "In our tests on oxides, the gap in r²SCAN with a U missed measured ones by 0.5 eV on average, and was about as often too wide as too narrow.", "r²SCAN+U can choose the wrong magnetic order, or give one to a crystal that really has none."], "caution": "The crystal's structure or ground state is in some doubt; see the notes after the results.", "values": {"filled_shells": {"Nb 4d": {"electrons_per_atom": 2.5, "centre_eV": -5.6, "lower_mark_eV": -6.9, "upper_mark_eV": -3.0}, "V 3d": {"electrons_per_atom": 3.1, "centre_eV": -2.29, "lower_mark_eV": -6.0, "upper_mark_eV": -0.1}, "O 2p": {"electrons_per_atom": 4.9, "centre_eV": -4.32, "lower_mark_eV": -6.5, "upper_mark_eV": -2.5}}, "shares_within_0.3_eV_of_the_valence_band_top_percent": {"V 3d": 76, "O 2p": 18, "Nb 4d": 5, "the rest": 2}, "shares_within_0.3_eV_of_the_conduction_band_bottom_percent": {"V 3d": 66, "Nb 4d": 22, "O 2p": 9, "the rest": 2}, "shares_of_the_highest_filled_state_percent": {"V 3d": 73, "O 2p": 24, "Nb 4d": 2, "the rest": 2}, "shares_of_the_lowest_empty_state_percent": {"V 3d": 67, "Nb 4d": 24, "O 2p": 8, "the rest": 2}, "other_spins_edge_below_the_valence_band_top_eV": 2.06, "other_spins_edge_above_the_conduction_band_bottom_eV": 0.5, "top_and_bottom_have_opposite_spins": false}, "structure": {"cell": {"a": 7.131, "b": 5.07, "c": 7.421, "beta": 100.64}, "sites": [["Nb", "4e", 0.1799, 0.2453, 0.3552], ["V", "4e", 0.3306, 0.7446, 0.1804], ["O", "4e", 0.0753, 0.5772, 0.1992], ["O", "4e", 0.1924, 0.0814, 0.0771], ["O", "4e", 0.3045, 0.5807, 0.9251], ["O", "4e", 0.4203, 0.0999, 0.8019]], "relaxed_in": "r²SCAN+U (U = 1 eV on V)", "starting_structure": "a calculated one from the Alexandria database"}, "ground_state": {"method": "r²SCAN+U", "program": "our DFT code", "energy_above_hull_meV_per_atom": 7, "magnetic_order": "ferromagnetic"}, "notes_on_the_results": {"notes": ["The remaining notes are on the crystal's structure and ground state.", "The crystal lies 7 meV per atom above another structure of this formula, one from OQMD in space group C2/m.", "The electrons with a U may settle in several states, and this is the lowest that a search found in this cell."]}, "run_times": {"this_property": ["Our DFT code, r²SCAN+U single point with density of states (24 atoms, 80 k-points, 704-point k-mesh for the density of states, spin-polarised): 87 s on 16 vCPUs (AMD EPYC)."]}}